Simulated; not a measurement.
{"formula": "Mg4Se3S", "space_group": "Pmn2_1", "property": "point defect", "of": {"defect": "Er on Mg's site", "site": ["Mg", "4b", 0.2429, 0.6712, 0.0006]}, "method": {"name": "r²SCAN+rVV10 supercell at one k-point, searched from several starting structures in PBEsol, corrected for its size, and set against HSE06's band edges, with the 4f electrons of Er held in the core, as many as Er³⁺ has", "program": "VASP 6.6.1, with our DFT code for the band edges and the permittivity, and pydefect 0.10.1 for the correction", "known_error": "This sort of defect wasn't checked systematically, but donors' levels deeper than 0.1 eV were 0.4 eV from measured ones on average, and anion vacancies' 0.6 eV; any level at which the 4f shell of Er gains or loses an electron is missing, and so is any charge that needs one; formation energies were 0.5 eV off for Schottky and Frenkel pairs, nearly all in halides, and a like calculation of neutral oxygen vacancies was 0.8 eV off."}, "notes": ["Charges from +1 to −3 were calculated, in a supercell of 48 atoms whose images lie 9.8 Å apart. There, at one mean-value k-point, away from Γ, VASP relaxed 20 defect structures with PBEsol, and then, with r²SCAN+rVV10, the best at each charge that the defect held. A relaxation stops, often at its first step in the second functional, once it is predicted to gain under 4 meV more in the first or 8 meV in the second, and that gain is counted. One that runs out of steps may have up to 50 meV left. The size correction (after Kumagai and Oba) uses a static permittivity of 6.4 to 7.0 by axis. Of three sites it is on the one that is lowest at a charge of +1, by 0.00 and 0.08 eV in PBEsol. Its other charges were started only there, and on another site its levels may differ.", "The remaining notes are on the crystal's structure and ground state.", "The gap in r²SCAN+rVV10 is typically 20 to 30% too narrow, by our tests."], "caution": "Some of these results are doubtful; see the notes after them.", "values": {"host_band_gap_eV": 3.86, "stable_charges": [1, 0], "further_charges_may_be_stable": true, "transition_levels": [{"charges": "+1/0", "above_valence_band_eV": 3.45, "below_conduction_band_eV": 0.41, "kind": "electron localised at the defect"}], "formation_energy_with_fermi_level_at_valence_band_top_eV": {"+1": -1.83, "0": 1.62, "-1": 6.06}, "formation_energy_with_fermi_level_in_mid_gap_eV": 0.1, "growth_for_these_energies": {"favours_the_defect": "most", "chemical_potentials_from_elements_at_0_K_eV": {"Er": -1.2, "Mg": 0.0}, "in_equilibrium_with": ["the phases into which the crystal would decompose, in its place", "elemental Mg", "solid MgSe from the Materials Project", "solid Er₇S₈ (structure by analogy)"]}, "unpaired_electrons_outside_4f_shells": {"+1": 0, "0": 1}, "capture_of_a_carrier": {"charge_before": 0, "captures": "hole", "zero_phonon_line_eV": 3.45, "relaxation_energy_eV": 0.94, "mean_phonon_energy_meV": 25, "huang_rhys_factor": 36.9, "classical_barrier_to_nonradiative_capture_eV": 1.68, "emission_peak_if_radiative_eV": 2.51, "emission_width_at_300_K_eV": 0.54}}, "structure": {"cell": {"a": 8.323, "b": 7.207, "c": 6.699}, "sites": [["Mg", "2a", 0, 0.1541, 0], ["Mg", "2a", 0, 0.8302, 0.4823], ["Mg", "4b", 0.2429, 0.6712, 0.0006], ["Se", "2a", 0, 0.163, 0.6161], ["Se", "4b", 0.2492, 0.3322, 0.1167], ["S", "2a", 0, 0.8316, 0.1162]], "relaxed_in": "r²SCAN+rVV10", "starting_structure": "a calculated one from the Alexandria database"}, "ground_state": {"method": "r²SCAN+rVV10", "program": "our DFT code", "energy_above_hull_meV_per_atom": 29, "magnetic_order": "none"}, "notes_on_the_results": {"notes": ["Aligned by the mean electrostatic potential, HSE06's valence-band top lies 0.36 eV below r²SCAN+rVV10's, and its conduction-band bottom 0.03 eV above r²SCAN+rVV10's, whose gap is 3.47 eV with the supercell's settings. Unless it is said below, a deep level stays put while those edges move, so its depth changes by that edge's shift.", "At the level (+1/0) the electron is localised on a single Er (one with 1 S and 3 Se neighbours). Its energy is taken from the orbital that it fills, in the distorted cell with that orbital empty, since r²SCAN would spread it out, and moves with the conduction-band bottom from r²SCAN to HSE06. It isn't known whether the defect can turn negative, since no starting structure put a second electron into the first one's distortion.", "At a charge of +1, it has 1 S at 2.59 Å and 3 Se at 2.70 to 2.72 Å, where Mg had 1 S at 2.45 Å and 3 Se at 2.57 Å. At a charge of 0 the defect has the localised electron. 57% of its orbital is on one Er, with 7% on one Se, 4.7 Å away. The Er's bond to S, of 2.59 Å, hardly changes, and its 3 bonds to Se, of 2.70 to 2.72 Å, lengthen by between 0.01 and 0.12 Å. The Er moves 0.31 Å relative to those neighbours.", "At a charge of −1 it or the atoms near it can rearrange, but the best such structure that was found misses being stable by 0.58 eV where it comes nearest: it has 1 S at 2.59 Å and 3 Se at 2.72 to 2.92 Å, where Mg had 1 S at 2.45 Å and 3 Se at 2.57 Å, and lies 0.4 Å off the site.", "These energies put the crystal 29 meV per atom above its competing phases of other formulas, which is within the functional's error, so it is taken as level with them, which narrows the chemical potentials' range or fixes them.", "At a charge of 0 the defect can capture a hole from the valence-band top, which frees 3.45 eV. The atoms then move, by 6.2 amu^½ Å in mass-weighted distance, and give 0.94 eV to phonons, so the emission peaks at 2.51 eV. Of that relaxation, 0.17 eV is the correction for the cell's size, mostly for the ions' polarisation beyond it. The motion and its forces are only those within the cell. By the forces that set off that motion, the phonons' mean energy is 25 meV, and so the Huang–Rhys factor is 37. That makes the band 0.36 eV wide at half its height in the cold, and 0.54 eV at 300 K. The two states' parabolas cross 1.7 eV up, which is the classical barrier to capture without light. Any error in HSE06's gap passes into these energies. Stiff modes rule the phonons' mean energy, so the Huang–Rhys factor is a lower bound. This isn't the light of a transition within Er's own d or f shells, which wasn't calculated. The hole is taken from its band's edge, though by this method it first traps itself in this crystal, by 0.28 eV, which would lower the zero-phonon line by as much. In our tests in GaN, this method's emission peaks were 0.15 to 0.9 eV too low.", "At a charge of −3 at least one starting structure didn't settle, or rearranged the whole cell, and is left out. The 4f electrons of Er are held in the core, so any band edge, level or trapping that they would bring is left out.", "With the Fermi level at the valence-band top, the formation energy is 10.70 eV at a charge of −2 and 15.61 eV at −3. By these runs those charges are never stable, and in a larger cell the defect may not keep them.", "With the Fermi level less than 1.83 eV above the valence-band top its energy is below zero, so it would form until it had pushed the Fermi level back.", "Only the nearest neighbours are listed, so longer bonds may be left out. HSE06 often makes so wide a gap too narrow, by a few tenths of an eV or, in the widest, by over 2 eV, so levels may lie further from one edge or both than is given, and one just inside the true gap may be missed. The edges' error also passes into the formation energies of charged states, and of those with a shallow or localised carrier.", "The remaining notes are on the crystal's structure and ground state.", "Learned potentials relaxed some other structures of this formula and put them higher, and DFT didn't calculate them, so one may still be lower."]}, "run_times": {"this_property": ["Our DFT code, r²SCAN single point, 2 runs (16 atoms): 16 s (24 k-points) and 39 s (96 k-points) on 4 vCPUs (AMD EPYC).", "Our DFT code, r²SCAN single point with band energies (16 atoms, 24 k-points, bands at 72 k-points): 21 s on 16 vCPUs (AMD EPYC).", "Our DFT code, r²SCAN single point with band energies, 3 runs (16 atoms): from 16 s (24 k-points, bands at 5 k-points) to 25 s (54 k-points, bands at 4 k-points) on 4 vCPUs (AMD EPYC), summing to 60 s.", "Our DFT code, HSE06 single point (16 atoms, 3×3×3 k-mesh): 69 s on 16 vCPUs (AMD EPYC).", "Our DFT code, r²SCAN DFPT Γ-point phonons, permittivity and Born charges with their ground state (16 atoms, 24 k-points, further k-points of its own for the field's response): 83 s on 16 vCPUs (AMD EPYC).", "pydefect, finite-size charge corrections, 29 runs: 2 to 5 s each on 4 vCPUs, summing to 70 s.", "Its runs, timed or not, include those on the perfect crystal, and any on an element, but not those behind its hull of competing phases."]}}